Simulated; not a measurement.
{"formula": "Sc2Ti3Si4", "space_group": "P2_1/c", "property": "orbital make-up of the electronic states", "method": {"name": "r²SCAN, with Löwdin's projections of the states", "program": "our DFT code", "known_error": "In our tests on 61 crystals, our DFT code and VASP agreed within 0.05 eV on a centre and 1 point on a share nine times in ten, but another choice of orbitals often changes a share by 10 to 60% of itself, and typically moves a centre by 0.1 eV, or by 0.3 for an early metal's d and 0.7 for a metal's p."}, "notes": ["Our DFT code projects the states on free atoms' orbitals, made orthogonal by Löwdin's method, and our own script averages over energy, so counts and shares are approximate.", "A shell's centre is the mean energy of the middle 80% of its filled states, over all its element's atoms, and its marks are the means around their 10% and 90% points. Its count includes its share of the bonds, so a formally empty shell has one too.", "Energies are from the Fermi level, and states are counted down to −17 eV. A shell may have gaps between its marks, so its centre is a mean and needn't be a level. Weight in a distant band can pull a mark far out, and the centre too.", "Densities of states are of both spins, and are converged to about 5%, except beside narrow peaks and in dips. Those at the Fermi level are averaged over about 0.1 eV, so beside a steep edge they take in its tail.", "The rest of the states lies in shells that aren't named, such as most elements' outer s, or in no orbital, as between the atoms. Most metals' empty p shells aren't projected on, so their neighbours' counts and shares take in part of that weight.", "The d shell of Sc is wide enough to take in part of the neighbours' states, so its weight in the filled states and at the Fermi level can be too high."], "values": {"filled_shells": {"Sc 3d": {"electrons_per_atom": 2.0, "centre_eV": -1.85, "lower_mark_eV": -5.9, "upper_mark_eV": -0.3}, "Ti 3d": {"electrons_per_atom": 3.0, "centre_eV": -1.54, "lower_mark_eV": -4.8, "upper_mark_eV": -0.2}, "Si 3p": {"electrons_per_atom": 3.2, "centre_eV": -2.9, "lower_mark_eV": -5.8, "upper_mark_eV": -1.2}}, "states_at_the_fermi_level_per_eV_per_atom": 0.7, "mean_states_per_eV_per_atom_in_ranges_from_the_fermi_level": {"−1.5 to 0 eV": 0.63, "−0.3 to 0 eV": 0.8, "0 to 0.3 eV": 0.67, "0 to 1.5 eV": 0.49}, "shares_at_the_fermi_level_percent": {"Ti 3d": 62, "Sc 3d": 24, "Si 3p": 6, "the rest": 8}, "states_at_the_fermi_level_per_eV_per_atom_of_its_element": {"Sc 3d": 0.77, "Ti 3d": 1.31, "Si 3p": 0.093}}, "structure": {"cell": {"a": 6.86, "b": 6.848, "c": 6.65, "beta": 108.85}, "sites": [["Sc", "4e", 0.3095, 0.1704, 0.4326], ["Ti", "2a", 0, 0, 0], ["Ti", "4e", 0.2461, 0.6802, 0.2521], ["Si", "4e", 0.0098, 0.1252, 0.6311], ["Si", "4e", 0.4194, 0.5336, 0.6358]], "relaxed_in": "r²SCAN", "starting_structure": "a calculated one from the Alexandria database"}, "ground_state": {"method": "r²SCAN", "program": "our DFT code", "energy_above_hull_meV_per_atom": 0, "magnetic_order": "none"}, "notes_on_the_results": {"notes": ["Within 1.5 eV of the Fermi level the density of states, per eV and atom and averaged over about 0.1 eV, is highest (0.91) at −0.40 eV. It stays above half of that from −0.83 to +0.53 eV. Within 1.5 eV of the Fermi level it is lowest (0.21) at +0.85 eV."]}, "run_times": {"this_property": ["Our DFT code, r²SCAN single point with density of states (18 atoms, 180 k-points, 1,100-point k-mesh for the density of states): 77 s on 16 vCPUs (AMD EPYC)."]}}